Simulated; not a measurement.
{"film": "amorphous InGaZnO₄ (cooled at 3 K/ps)", "defect": "one added H", "method": "Plane-wave PAW DFT in VASP 6.6.1, with the potentials In_d, Ga_d_GW, Zn, O and H, at 450 eV, in a periodic amorphous cell of about 72 metal atoms, made self-consistent at the one k-point (¼, ¼, ¼). Each run begins with a rough one in PBEsol, which in a charged cell gives a BRMIX warning, as it starts from neutral atoms. Every run is a single point at a structure that r²SCAN relaxed in our DFT code, in a cell that a learned potential had quenched. A defect's structure is a minimum from a search about one site. It needn't be the lowest there, nor its charge the stable one. The cell has one defect for about 100 O, and a uniform background cancels any charge. Its O are matched to the perfect film's by the least movement, which also names any vacant site, and a distance from the defect is from the nearest of that site and its H. r²SCAN and LAK are meta-GGAs, and HSE06 is a screened hybrid. A shift is a core electron's binding energy, as XPS sees it, less its element's mean in the perfect cell. An initial-state shift has no hole, and is that of the depth of r²SCAN's 1s level, for the metals too. A shift with the hole comes from the cost in total energy of taking an electron from one atom's O 1s, In 3d, Ga 2p or Zn 2p shell and out of the cell, while the valence electrons relax, without spin, and the atoms and the other core electrons are held. That cost less the 1s level's depth is set against its mean over eight O, or two atoms of that metal, drawn at random from the perfect cell, and the difference is added to the initial-state shift. A defect's cell is aligned with the perfect one on the levels of the half of the atoms that lie furthest from the defect. The atoms described are any hydroxyl's O, the nearest metal to any H on metal and, where electrons are trapped, the nearby metal or pair of metals whose spheres gain most s electrons in r²SCAN. Beside an H, those must also match the metals that hold the electrons in our DFT code. If that leaves no O or no metal, the most changed one is added, which is that within 4 Å whose 1s level the defect moves most, up or down. In, Ga and Zn count as bonded to O within 2.65, 2.35 and 2.5 Å, and to H within 2.45, 2.2 and 2.25, and H to O within 1.3.", "film's_making": "The film is modelled by 8 cubic, periodic and stoichiometric cells of 168 atoms, with no surface and no hydrogen of their own. A learned potential cooled each from a melt, at 3 K/ps from 1,900 to 700 K, at no pressure. r²SCAN relaxed the cells to zero pressure, though a cube keeps a shear stress of about 1 GPa, and aged them: it put a vacancy (neutral, and +2) or a proton at each O, or a hydride beside each metal atom, relaxed, undid that and relaxed again, and kept any form that was over 0.04 eV lower with no O–O or metal–metal bond. A wider search can still find lower ones. A sputtered or ALD film isn't made so, and its structure may differ.", "known_errors": "An initial-state shift can have the wrong sign beside a defect: in our first 450 or so defects, r²SCAN's hole added 0.4 to 1.0 eV at a hydroxyl, and took 0.3 to 1.0 eV from a metal with trapped electrons, 0.2 ± 0.1 from a hydride's metal and 0.1 ± 0.2 from an O beside a vacancy. Beside a charged defect that was alone, with no free carriers, the shifts would be roughly 0.2 eV higher for each positive charge and lower for each negative one, which can be 100% of them, and that isn't added. The few drawn atoms leave the zero of the shifts with a hole unsure by about 0.04 eV, or 8% of a shift of 0.5 eV. In five defects' cells, a cutoff of 600 eV or four k-points moved r²SCAN's shifts by at most 0.01 eV, or 2% of their mean size. Between gases, such shifts were within about 5% of those of PySCF with all electrons, though each metal had only two or three gases. No larger cell was tried, and no second code has repeated a film.", "lab_check": "Against hydroxyls' measured O 1s shifts in eight crystalline hydroxides and oxyhydroxides, r²SCAN's were 14% (0.16 eV) off on average, mostly too small, which passes our bar of 25%. LAK's and HSE06's were 12% off. In amorphous InGaZnO₄, ZnGa₂O₄ and ZnAl₂O₄, seven separations of O 1s from a metal's line, less the same in that metal's own oxide, were 92% (0.23 eV) off in r²SCAN, which misses that bar, though the sources themselves scatter by 0.1 to 0.3 eV. The shifts of metal–metal bonds in GaSe and InSe had the right sign and were 33% too small, but are too few for a test. No shift at a vacancy or a hydride was checked.", "series": "XPS shifts: added H atoms in amorphous InGaZnO₄ (cooled at 3 K/ps)", "cell": {"name": "cell 5, site 91", "atoms_with_no_defect": "In24 Ga24 Zn24 O96", "side_Å": 12.88, "film's_density_g/cm³": 5.88}, "charge": "−1", "hydrogen_is": "H on metal", "atoms_within_4_Å_of_the_defect_or_described_below,_by_their_numbers_in_this_cell,_xyz_in_Å": "H 168: 0.00 0.00 0.00; Zn 49: -0.31 1.24 1.03; Zn 57: -0.17 -1.31 1.16; O 91: -1.80 0.31 -1.77; O 124: -1.13 0.11 2.41; O 82: 0.71 -2.51 -0.86; Ga 42: 1.05 -1.27 -2.26; O 72: 1.72 -1.57 1.64; O 84: 2.81 0.00 -0.75; O 140: 1.29 2.18 1.51; Ga 33: -2.85 -0.57 -0.56; O 160: -2.04 -2.14 -0.10; In 12: -1.25 2.31 -1.68; O 146: -1.58 2.65 0.41; O 106: 1.35 0.48 -2.82; Ga 43: 2.53 1.59 -1.65; O 139: 1.09 2.88 -1.56; O 148: -0.53 -1.81 -3.10; O 154: -0.90 -2.82 2.24; In 23: 3.50 -0.38 1.18; O 167: -3.74 0.31 0.83; In 11: -1.17 -3.36 -1.77", "about_this_form": ["This form came from a search for H on metal, which usually isn't the lowest at this charge: in r²SCAN a hydroxyl beside a metal–metal bond is often lower."], "atoms": [{"line": "O 1s of atom 91", "is": "the most changed O within 4 Å", "neighbours_(and_how_many_O_each_metal_has)": "Ga at 1.83 Å (4 O), In at 2.07 Å (5 O), Zn at 2.31 Å (5 O)", "from_the_defect_Å": 2.54, "in_the_perfect_film": "Ga at 1.87 Å (4 O), Zn at 2.06 Å (4 O), In at 2.12 Å (5 O)", "moved_from_there_Å": 1.22, "initial-state_shift_in_r²SCAN_eV": -0.63, "of_which_the_change_from_the_perfect_film_eV": -0.73, "shift_with_the_hole_eV": {"r²SCAN": -0.8, "LAK": -0.81, "HSE06": -0.81}}, {"line": "Zn 2p of atom 49", "is": "the nearest metal to an H on metal", "neighbours": "O at 1.91, 1.96 and 2.00 Å; H at 1.64 Å; nearest metal Zn at 2.56 Å", "from_the_defect_Å": 1.64, "in_the_perfect_film": "O at 1.92, 1.93, 2.02 and 2.06 Å; nearest metal Zn at 2.85 Å", "moved_from_there_Å": 0.23, "initial-state_shift_in_r²SCAN_eV": 0.46, "of_which_the_change_from_the_perfect_film_eV": 0.18, "shift_with_the_hole_eV": {"r²SCAN": 0.09, "LAK": 0.06, "HSE06": 0.09}}], "other_atoms_within_4_Å": {"columns": "the atom (and its neighbours), its distance from the defect in Å, its initial-state shift in r²SCAN, and the change in that from the perfect film, in eV", "rows": ["Zn 57 (4 O and 1 H, was 5 O) 1.76 0.22 0.04", "O 124 (InZn3) 2.66 -0.21 -0.44", "O 82 (In2Ga, was In2GaZn) 2.75 -0.14 -0.06", "Ga 42 (4 O) 2.80 0.26 -0.01", "O 72 (In3Zn) 2.85 -0.19 0.10", "O 84 (InGa2) 2.91 0.17 -0.09", "O 140 (InGaZn) 2.95 -0.13 -0.17", "Ga 33 (4 O) 2.96 -0.01 -0.21", "O 160 (InGa2Zn) 2.96 0.36 0.07", "In 12 (5 O) 3.11 0.31 -0.12", "O 146 (InGaZn2) 3.12 0.53 0.23", "O 106 (Ga2Zn) 3.17 -0.42 -0.03", "Ga 43 (5 O) 3.41 0.07 -0.01", "O 139 (In2GaZn) 3.45 0.44 0.06", "O 148 (InGa2) 3.63 0.12 -0.14", "O 154 (Ga2Zn) 3.71 -0.03 0.11", "In 23 (5 O) 3.72 0.00 0.05", "O 167 (In2GaZn) 3.84 0.35 -0.04", "In 11 (6 O) 3.97 0.03 -0.06"]}, "initial-state_shifts_in_r²SCAN_of_the_cell's_96_O": {"mean_change_from_the_perfect_film_of_the_13_within_4_Å_eV": -0.09, "greatest_eV": {"here": 0.72, "at_the_same_sites_in_the_perfect_film": 0.79}, "number_over_+0.8_eV": {"here": 0, "at_the_same_sites_in_the_perfect_film": 0}}, "rough_addition_to_the_shifts_beside_the_defect_if_it_were_alone,_with_no_background_or_free_carriers,_as_a_point_charge_in_the_film's_calculated_static_permittivity_eV": -0.2, "mean_seconds_for_one_hole_on_16_vCPUs,_with_the_last_two_starting_from_r²SCAN's_orbitals": {"the start in PBEsol": 260, "r²SCAN": 496, "LAK": 527, "HSE06": 2918}, "run_times": ["r²SCAN ground state, with core levels and field gradients, in VASP, 2 runs (168 to 169 atoms): 863 to 866 s each on 16 vCPUs (AMD EPYC).", "single points with a core hole in r²SCAN, then LAK, then HSE06, in VASP, 2 runs (169 atoms): 4,168 to 4,239 s each on 16 vCPUs (AMD EPYC).", "LAK ground state, with core levels and field gradients, in VASP (169 atoms): 637 s on 16 vCPUs (AMD EPYC).", "HSE06 ground state, with core levels and field gradients, in VASP (169 atoms): 2,595 s on 16 vCPUs (Intel Xeon)."]}